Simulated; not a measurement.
{"formula": "Cs3MnO4", "space_group": "Imm2", "property": "Bader charges", "method": {"name": "r²SCAN+U (U = 1.7 eV on Mn), with Bader's analysis of the density", "program": "our DFT code", "known_error": "In our tests on over 100 crystals, our DFT code's and VASP's mean charges of an element differed by 0.01 e in the median, and by about 0.3 e at most, in perchlorates, where our DFT code's match a calculation with all the electrons."}, "notes": ["A Bader charge is not an oxidation state: in a salt it's usually smaller, and in an alloy it also counts how the atoms share the space.", "Our own script averages the atoms' charges, and gives any maximum of the density on a bond between two like atoms of a non-metal or metalloid to those atoms.", "The remaining notes are on the crystal's structure and ground state.", "In our tests on oxides, the gap in r²SCAN with a U missed measured ones by 0.5 eV on average, and was about as often too wide as too narrow.", "r²SCAN+U can choose the wrong magnetic order, or give one to a crystal that really has none."], "caution": "The crystal's structure or ground state is in some doubt; see the notes after the results.", "values": {"mean_charges_e": {"Cs": 0.85, "Mn": 1.94, "O": -1.12}, "mean_basin_volumes_Å3": {"Cs": 35.5, "Mn": 8.0, "O": 18.3}}, "structure": {"cell": {"a": 6.317, "b": 8.826, "c": 6.728}, "sites": [["Cs", "2a", 0, 0, 0], ["Cs", "4d", 0, 0.2401, 0.5094], ["Mn", "2b", 0, 0.5, 0.9607], ["O", "4c", 0.2829, 0, 0.3119], ["O", "4d", 0, 0.3404, 0.1009]], "relaxed_in": "r²SCAN+U (U = 1.7 eV on Mn)", "starting_structure": "a calculated one, made by putting other elements into a structure from the Materials Project or the Crystallography Open Database and relaxing it with the learned potential PET-OMat"}, "ground_state": {"method": "r²SCAN+U", "program": "our DFT code", "energy_above_hull_meV_per_atom": 32, "magnetic_order": "ferromagnetic", "kind_of_order_is_decided_in_this_method": false}, "notes_on_the_results": {"notes": ["The remaining notes are on the crystal's structure and ground state.", "The crystal lies 32 meV per atom above another structure of this formula, one built by analogy with a form of Cs₃NbO₄, in space group Pnma.", "The magnetic order is undecided, since the lowest states are too close to rank with confidence.", "The gap depends on the order: in r²SCAN+U and on the same k-points, another state, with opposed spins and no net moment, has a gap that is 0.09 eV wider."]}, "run_times": {"this_property": ["Our DFT code, r²SCAN+U single point with Bader charges (8 atoms, 192 k-points, spin-polarised): 67 s on 4 vCPUs (Intel Xeon)."]}}